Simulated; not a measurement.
{"formula": "K2PuSbS4", "space_group": "P2/m", "property": "altermagnetism and spin splitting", "method": {"name": "r²SCAN+rVV10", "program": "dft", "known_error": "Its classing of a given order agreed with a second analysis for all 137 antiferromagnets in our tests, so it is as sure as the calculated order and structure."}, "notes": ["These values belong to the calculated collinear order, which may well not be the real one, and another order would have others.", "The values leave out spin–orbit coupling.", "The remaining notes are on the crystal's structure and ground state.", "A partly filled 5f shell has several states in r²SCAN, and a calculation can end in one that is up to 0.1 eV per atom above the lowest, with another gap and another ranking of the magnetic orders.", "The moments on plutonium are the spins alone, without the orbital moment, which opposes the spin and is usually as large or larger. The real moments on plutonium, and their order, may be quite different, or they may vanish. With five 5f electrons plutonium's real moment is about 1 μB at most, and with six it is zero, so a larger spin here doesn't mean a larger real moment.", "r²SCAN puts the filled 5f levels of plutonium too high and the empty ones too low, so the real gap may be much wider than r²SCAN's.", "With spin–orbit coupling a gap in r²SCAN+rVV10 is usually too narrow, so it needn't be nearer the real one than the gap without.", "r²SCAN+rVV10 can choose the wrong magnetic order, or give one to a crystal that really has none."], "structure": {"cell": {"a": 7.101, "b": 4.097, "c": 7.596, "beta": 107.96}, "sites": [["K", "1a", 0, 0, 0], ["K", "1e", 0.5, 0.5, 0], ["Pu", "1f", 0, 0.5, 0.5], ["Sb", "1g", 0.5, 0, 0.5], ["S", "2m", 0.2377, 0, 0.7066], ["S", "2n", 0.266, 0.5, 0.2937]], "relaxed_in": "r²SCAN+rVV10", "starting_structure": "a calculated one from the Alexandria database"}, "values": {"is_altermagnet": false, "largest_spin_moment_within_a_sphere_μB": 4.73}, "ground_state": {"method": "r²SCAN+rVV10", "program": "dft", "energy_above_hull_meV_per_atom": 27, "magnetic_order": "antiferromagnetic"}, "notes_on_the_results": {"notes": ["In the calculated order, spins are parallel out to 4.10 Å, and opposed in all of the Pu–Pu pairs at 7.10 Å and in none at 7.60 Å. The real crystal's pattern can be another.", "It isn't an altermagnet, since a translation takes one spin's atoms to the other's, which makes the two spins' bands the same at every k-point. None of the orders that were searched is one."]}}